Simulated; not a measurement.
{"formula": "InSn2Bi", "space_group": "Fm-3m", "property": "plasma frequency and Fermi velocity", "method": {"name": "r²SCAN+rVV10", "program": "The DFT code and BoltzTraP2 26.3.1", "known_error": "In our tests on 28 metals, its plasma frequencies missed the measured ones by 13% in the median and were mostly too high, most of all in the magnets Fe and FeSn, at 1.7 and 2.6 times the measured."}, "notes": ["BoltzTraP2 interpolated the bands from 1059 irreducible k-points. The sums over the Fermi surface are at 300 K, without spin–orbit coupling. The plasma frequency is Drude's, unscreened. All electrons are taken to have one mean free path λ, which isn't calculated. Correlations that make electrons heavier are left out."], "structure": {"cell": {"a": 7.627}, "sites": [["In", "4a", 0, 0, 0], ["Sn", "8c", 0.25, 0.25, 0.25], ["Bi", "4b", 0.5, 0.5, 0.5]], "relaxed_in": "r²SCAN+rVV10", "starting_structure": "a calculated one from the Alexandria database"}, "values": {"plasma_frequency_eV": 10.0, "rms_fermi_velocity_1e5_m_per_s": 13.7, "resistivity_times_mean_free_path_1e-16_ohm_m2": 7.01}, "ground_state": {"method": "r²SCAN+rVV10", "program": "dft", "energy_above_hull_meV_per_atom": 182, "magnetic_order": "none"}, "notes_on_the_results": {"notes": ["On their own k-mesh, these sums have 0.57 states per eV and atom at the Fermi level."]}, "run_times": {"this_property": ["r²SCAN+rVV10 single point with band energies, 7 runs (4 atoms, 432 k-points): from 10 s (bands at 35 k-points) to 35 s (bands at 320 k-points) on 4 vCPUs (Intel Xeon), summing to 2.7 min.", "r²SCAN+rVV10 single point with band energies, 2 runs (4 atoms, 432 k-points): 8 s (bands at 413 k-points) and 19 s (bands at 1,059 k-points) on 16 vCPUs (Intel Xeon).", "BoltzTraP2, band interpolation and Boltzmann transport, 5 runs (4 atoms, 7 bands): from 10 s (35 irreducible k-points) to 27 s (1,059 irreducible k-points) on 4 vCPUs (AMD EPYC), summing to 77 s.", "Together these used 23 vCPU-minutes."]}}